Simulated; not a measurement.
{"material": "monolayer ZrS₂ on PtTe", "family": "contacts to monolayer semiconductors", "design": {"channel": "ZrS2", "contact": "PtTe", "face": null}, "system": "monolayer ZrS₂ on PtTe", "channel": "ZrS₂", "contact": "PtTe", "contact_structure": "rhombohedral", "contact_face": "(0001)", "method": "One unstrained sheet on a slab of the contact, relaxed in r²SCAN+rVV10 by our DFT code, with 0.1 eV of Gaussian smearing, from a structure that the learned potential PET-MAD had chosen and relaxed. The free sheet's HSE06 band edges, with spin–orbit shifts from r²SCAN in VASP, are placed by the electrostatic potential at the sheet's innermost atoms. The values are the cells' weighted mean.", "check_against_measurements": {"summary": "Against published spectra of 18 monolayers on clean conductors (such as those of Bruix et al.), hole barriers were 0.20 eV off (root mean square, and 0.64 at worst), and the change from one channel to another 0.13 eV off, while three monolayer transistors' electron barriers (Xing et al. and Liu et al.) were 0.16 to 0.63 eV under the calculated ones. The change from one contact to another is much less sure: in those spectra it was 0.23 eV off, no better than predicting no change (0.20), and in devices, mostly of thicker flakes that were calculated as one sheet, it was 0.34 eV off against 0.42, a gain that rests on one laboratory's series, with only 5 of 14 large calculated changes measured at half their size or more. One more measured contact gave no result, as its relaxation didn't settle. A later comparison, with one spectrum each of MoSSe, WSSe, PtTe₂, phosphorene, arsenene and PbI₂ (such as that of Sakano et al.), was worse: their hole barriers were 0.38 eV off (0.73 for phosphorene), and a change of channel 0.41 eV, against 0.73 for predicting none. Beyond those, only the dichalcogenides of Mo and W, PtSe₂, InSe and GaSe were compared. The other properties, the metallic compounds and most of the other contacts weren't.", "properties": {"electron barrier": {"bar": "missed, with an error of 0.23 eV in a change of contact in spectra, against 0.20 for predicting no change, though it met the bar in devices and, over all the spectra, for a change of channel", "least_change_taken_as_resolved": "0.45 eV"}, "hole barrier": {"bar": "missed, with an error of 0.23 eV in a change of contact in spectra, against 0.20 for predicting no change, though it met the bar in devices and, over all the spectra, for a change of channel", "least_change_taken_as_resolved": "0.45 eV"}}, "failed": {"a barrier's change between two contacts, against spectra": "an error in a change of 0.23 eV, against a bar of 0.40 and 0.20 for predicting no change, though it beat that against devices"}}, "limits": "This is an ideal, clean and static contact to an undoped sheet, unlike a metal that is evaporated straight onto one. The free sheet's edges are moved rigidly, which leaves out the contact's screening of the gap and the mixing of their states. Barriers read from transistors can be far lower. Only pure Fe, Co and Ni have spin, and no charge density wave is looked for, though a contact's free top layer can relax into one. The sheet can shift one thin slab's work function by up to about 0.3 eV.", "definitions": "The electron barrier is the sheet's conduction edge less the Fermi level, and the hole barrier the Fermi level less its valence edge. The spacing is between the two facing planes of atoms. The work of separation parts the two without letting either relax.", "free_sheet": {"structure": "1T", "lattice_A": [3.678, 3.678], "ionisation_energy_eV": 7.059, "electron_affinity_eV": 5.073}, "values": {"electron_barrier_eV": 0.29, "hole_barrier_eV": 1.696, "work_function_of_slab_underside_eV": 4.782, "vacuum_level_change_on_adding_sheet_eV": 0.547, "rigid_work_of_separation_J_per_m2": 0.297, "spacing_between_outer_planes_A": 3.33}, "cells": [{"contact_thickness": "2 layers", "contact_strains": [-0.0336, -0.0336], "area_A2": 152.31, "weight": 0.26, "values": {"electron_barrier_eV": 0.279, "hole_barrier_eV": 1.707, "work_function_of_slab_underside_eV": 4.679, "vacuum_level_change_on_adding_sheet_eV": 0.636, "rigid_work_of_separation_J_per_m2": 0.308, "spacing_between_outer_planes_A": 3.348}, "largest_force_eV_per_A": 0.004, "structure_from_learned_potential": {"cell_A": [[-3.678, 12.741, 0.0], [-9.195, -9.556, 0.0], [0.0, 0.0, 31.659]], "symbols": ["Zr", "S", "S", "Zr", "S", "S", "Zr", "S", "S", "Zr", "S", "S", "Zr", "S", "S", "Zr", "S", "S", "Zr", "S", "S", "Zr", "S", "S", "Zr", "S", "S", "Zr", "S", "S", "Zr", "S", "S", "Zr", "S", "S", "Zr", "S", "S", "Te", "Te", "Te", "Te", "Te", "Te", "Te", "Te", "Te", "Te", "Te", "Te", "Pt", "Pt", "Pt", "Pt", "Pt", "Pt", "Pt", "Pt", "Pt", "Pt", "Pt", "Pt", "Pt", "Pt", "Pt", "Pt", "Pt", "Pt", "Pt", "Pt", "Pt", "Pt", "Pt", "Pt", "Te", "Te", "Te", "Te", "Te", "Te", "Te", "Te", "Te", "Te", "Te", "Te", "Te", "Te", "Te", "Te", "Te", "Te", "Te", "Te", "Te", "Te", "Te", "Te", "Pt", "Pt", "Pt", "Pt", "Pt", "Pt", "Pt", "Pt", "Pt", "Pt", "Pt", "Pt", "Pt", "Pt", "Pt", "Pt", "Pt", "Pt", "Pt", "Pt", "Pt", "Pt", "Pt", "Pt", "Te", "Te", "Te", "Te", "Te", "Te", "Te", "Te", "Te", "Te", "Te", "Te"], "positions_A": [[-15.536, -0.531, 23.143], [-15.538, 1.587, 24.584], [-13.66, 0.541, 21.738], [-17.374, 2.643, 23.152], [-17.355, 4.769, 24.58], [-15.521, 3.703, 21.687], [-19.205, 5.828, 23.174], [-19.212, 7.966, 24.582], [-17.384, 6.892, 21.688], [-13.692, 2.655, 23.177], [-13.696, 4.793, 24.579], [-11.818, 3.697, 21.734], [-15.534, 5.833, 23.135], [-15.551, 7.946, 24.586], [-13.696, 6.914, 21.691], [-17.375, 9.024, 23.154], [-17.41, 11.135, 24.608], [-15.536, 10.121, 21.749], [-11.851, 5.832, 23.146], [-11.849, 7.949, 24.59], [-10.012, 6.893, 21.681], [-13.702, 9.016, 23.189], [-13.7, 11.122, 24.659], [-11.884, 10.096, 21.746], [-15.538, 12.21, 23.252], [-15.548, 14.354, 24.65], [-13.691, 13.262, 21.812], [-8.171, 5.832, 23.143], [-8.173, 7.957, 24.57], [-6.333, 6.905, 21.68], [-10.021, 9.012, 23.156], [-9.986, 11.122, 24.611], [-8.188, 10.079, 21.685], [-11.857, 12.195, 23.248], [-11.829, 14.34, 24.648], [-10.044, 13.238, 21.741], [-13.684, 15.389, 23.237], [-13.686, 17.55, 24.6], [-11.853, 16.42, 21.729], [-0.025, -0.021, 18.438], [-1.8, 6.356, 18.429], [-2.751, 2.656, 18.481], [-3.665, -1.064, 18.449], [-4.588, -4.776, 18.428], [-4.592, 8.973, 18.42], [-5.526, 5.299, 18.443], [-6.443, 1.632, 18.434], [-7.311, -2.09, 18.415], [-8.262, -5.822, 18.445], [-9.236, 4.27, 18.417], [-10.117, 0.532, 18.388], [-10.755, 2.662, 17.068], [-8.847, -3.699, 17.079], [-0.611, 2.13, 17.117], [-1.532, -1.631, 17.086], [-6.137, 7.402, 17.06], [-2.442, 8.464, 17.066], [-3.368, 4.766, 17.111], [-4.282, 1.068, 17.116], [-5.176, -2.652, 17.064], [-6.136, -6.345, 17.06], [-7.08, 3.737, 17.075], [-7.951, 0.024, 17.066], [-2.138, 0.523, 15.578], [-3.979, 6.874, 15.536], [-4.911, 3.189, 15.568], [-5.8, -0.514, 15.542], [-6.72, -4.224, 15.514], [-3.049, -3.207, 15.517], [-7.681, 5.843, 15.509], [-8.601, 2.14, 15.527], [-9.479, -1.583, 15.529], [-1.211, 4.256, 15.571], [-7.678, -7.948, 15.539], [-12.263, 1.04, 15.533], [-0.004, -0.007, 14.2], [-1.82, 6.367, 14.194], [-2.752, 2.654, 14.234], [-3.655, -1.061, 14.195], [-4.59, -4.775, 14.148], [-4.581, 8.996, 14.17], [-5.521, 5.294, 14.184], [-6.439, 1.606, 14.196], [-7.333, -2.097, 14.171], [-8.275, -5.821, 14.189], [-9.222, 4.254, 14.166], [-10.115, 0.531, 14.171], [-10.728, 2.654, 11.257], [-8.889, -3.716, 11.257], [-0.613, 2.124, 11.257], [-1.533, -1.593, 11.257], [-6.13, 7.432, 11.257], [-2.452, 8.494, 11.257], [-3.372, 4.778, 11.257], [-4.291, 1.062, 11.257], [-5.211, -2.654, 11.257], [-6.13, -6.371, 11.257], [-7.05, 3.716, 11.257], [-7.969, 0.0, 11.257], [-8.582, 2.124, 9.896], [-6.743, -4.247, 9.896], [-11.341, 4.778, 9.896], [-3.065, 10.618, 9.896], [-3.985, 6.902, 9.896], [-9.502, -1.593, 9.896], [-1.226, 4.247, 9.896], [-2.146, 0.531, 9.896], [-3.065, -3.185, 9.896], [-7.663, 5.84, 9.896], [-4.904, 3.185, 9.896], [-5.824, -0.531, 9.896], [0.0, 0.0, 8.353], [-1.839, 6.371, 8.353], [-2.759, 2.654, 8.353], [-3.678, -1.062, 8.353], [-4.598, -4.778, 8.353], [-4.598, 9.025, 8.353], [-5.517, 5.309, 8.353], [-6.437, 1.593, 8.353], [-7.356, -2.124, 8.353], [-8.276, -5.84, 8.353], [-9.195, 4.247, 8.353], [-10.115, 0.531, 8.353], [-10.728, 2.654, 7.0], [-8.889, -3.716, 7.0], [-0.613, 2.124, 7.0], [-1.533, -1.593, 7.0], [-6.13, 7.432, 7.0], [-2.452, 8.494, 7.0], [-3.372, 4.778, 7.0], [-4.291, 1.062, 7.0], [-5.211, -2.654, 7.0], [-6.13, -6.371, 7.0], [-7.05, 3.716, 7.0], [-7.969, 0.0, 7.0]]}, "structure_after_dft": {"cell_A": [[-3.678, 12.741, 0.0], [-9.195, -9.556, 0.0], [0.0, 0.0, 31.659]], "symbols": ["Zr", "S", "S", "Zr", "S", "S", "Zr", "S", "S", "Zr", "S", "S", "Zr", "S", "S", "Zr", "S", "S", "Zr", "S", "S", "Zr", "S", "S", "Zr", "S", "S", "Zr", "S", "S", "Zr", "S", "S", "Zr", "S", "S", "Zr", "S", "S", "Te", "Te", "Te", "Te", "Te", "Te", "Te", "Te", "Te", "Te", "Te", "Te", "Pt", "Pt", "Pt", "Pt", "Pt", "Pt", "Pt", "Pt", "Pt", "Pt", "Pt", "Pt", "Pt", "Pt", "Pt", "Pt", "Pt", "Pt", "Pt", "Pt", "Pt", "Pt", "Pt", "Pt", "Te", "Te", "Te", "Te", "Te", "Te", "Te", "Te", "Te", "Te", "Te", "Te", "Te", "Te", "Te", "Te", "Te", "Te", "Te", "Te", "Te", "Te", "Te", "Te", "Pt", "Pt", "Pt", "Pt", "Pt", "Pt", "Pt", "Pt", "Pt", "Pt", "Pt", "Pt", "Pt", "Pt", "Pt", "Pt", "Pt", "Pt", "Pt", "Pt", "Pt", "Pt", "Pt", "Pt", "Te", "Te", "Te", "Te", "Te", "Te", "Te", "Te", "Te", "Te", "Te", "Te"], "positions_A": [[-15.534, -0.534, 23.122], [-15.537, 1.585, 24.567], [-13.674, 0.533, 21.701], [-17.372, 2.644, 23.128], [-17.358, 4.768, 24.563], [-15.524, 3.703, 21.67], [-19.208, 5.829, 23.144], [-19.211, 7.963, 24.565], [-17.381, 6.894, 21.67], [-13.689, 2.652, 23.145], [-13.696, 4.784, 24.563], [-11.833, 3.703, 21.698], [-15.533, 5.834, 23.114], [-15.545, 7.946, 24.568], [-13.694, 6.908, 21.673], [-17.374, 9.023, 23.131], [-17.396, 11.138, 24.582], [-15.535, 10.102, 21.709], [-11.85, 5.834, 23.126], [-11.849, 7.949, 24.57], [-10.015, 6.894, 21.661], [-13.699, 9.019, 23.154], [-13.698, 11.128, 24.612], [-11.873, 10.089, 21.706], [-15.534, 12.209, 23.184], [-15.541, 14.343, 24.606], [-13.691, 13.263, 21.745], [-8.172, 5.833, 23.116], [-8.176, 7.954, 24.556], [-6.334, 6.901, 21.662], [-10.018, 9.015, 23.124], [-9.997, 11.124, 24.582], [-8.181, 10.079, 21.665], [-11.856, 12.198, 23.183], [-11.837, 14.333, 24.606], [-10.031, 13.249, 21.703], [-13.686, 15.39, 23.176], [-13.685, 17.536, 24.575], [-11.853, 16.431, 21.694], [-0.018, -0.01, 18.342], [-1.82, 6.358, 18.332], [-2.757, 2.655, 18.376], [-3.671, -1.069, 18.357], [-4.594, -4.779, 18.35], [-4.604, 8.992, 18.33], [-5.529, 5.305, 18.353], [-6.441, 1.616, 18.338], [-7.326, -2.111, 18.326], [-8.266, -5.83, 18.355], [-9.22, 4.268, 18.333], [-10.119, 0.532, 18.3], [-10.744, 2.666, 17.004], [-8.867, -3.71, 17.008], [-0.614, 2.133, 17.033], [-1.534, -1.613, 17.013], [-6.142, 7.413, 16.995], [-2.454, 8.476, 17.002], [-3.378, 4.768, 17.028], [-4.284, 1.062, 17.033], [-5.186, -2.658, 16.999], [-6.134, -6.351, 16.996], [-7.069, 3.729, 17.007], [-7.956, 0.009, 17.003], [-2.14, 0.528, 15.489], [-3.987, 6.885, 15.464], [-4.912, 3.181, 15.484], [-5.81, -0.526, 15.47], [-6.734, -4.233, 15.45], [-3.054, -3.197, 15.451], [-7.676, 5.838, 15.446], [-8.594, 2.128, 15.463], [-9.494, -1.589, 15.463], [-1.225, 4.253, 15.485], [-7.673, -7.952, 15.467], [-12.261, 1.052, 15.465], [-0.003, -0.002, 14.128], [-1.834, 6.369, 14.123], [-2.759, 2.654, 14.147], [-3.666, -1.06, 14.127], [-4.595, -4.777, 14.104], [-4.587, 9.011, 14.111], [-5.522, 5.296, 14.121], [-6.44, 1.595, 14.126], [-7.348, -2.108, 14.111], [-8.281, -5.829, 14.124], [-9.212, 4.246, 14.111], [-10.116, 0.53, 14.109], [-10.728, 2.654, 11.334], [-8.889, -3.716, 11.334], [-0.613, 2.124, 11.334], [-1.533, -1.593, 11.334], [-6.13, 7.432, 11.334], [-2.452, 8.494, 11.334], [-3.372, 4.778, 11.334], [-4.291, 1.062, 11.334], [-5.211, -2.654, 11.334], [-6.13, -6.371, 11.334], [-7.05, 3.716, 11.334], [-7.969, 0.0, 11.334], [-8.582, 2.124, 9.988], [-6.743, -4.247, 9.988], [-11.341, 4.778, 9.988], [-3.065, 10.618, 9.988], [-3.985, 6.902, 9.988], [-9.502, -1.593, 9.988], [-1.226, 4.247, 9.988], [-2.146, 0.531, 9.988], [-3.065, -3.185, 9.988], [-7.663, 5.84, 9.988], [-4.904, 3.185, 9.988], [-5.824, -0.531, 9.988], [0.0, 0.0, 8.453], [-1.839, 6.371, 8.453], [-2.759, 2.654, 8.453], [-3.678, -1.062, 8.453], [-4.598, -4.778, 8.453], [-4.598, 9.025, 8.453], [-5.517, 5.309, 8.453], [-6.437, 1.593, 8.453], [-7.356, -2.124, 8.453], [-8.276, -5.84, 8.453], [-9.195, 4.247, 8.453], [-10.115, 0.531, 8.453], [-10.728, 2.654, 7.113], [-8.889, -3.716, 7.113], [-0.613, 2.124, 7.113], [-1.533, -1.593, 7.113], [-6.13, 7.432, 7.113], [-2.452, 8.494, 7.113], [-3.372, 4.778, 7.113], [-4.291, 1.062, 7.113], [-5.211, -2.654, 7.113], [-6.13, -6.371, 7.113], [-7.05, 3.716, 7.113], [-7.969, 0.0, 7.113]]}}, {"contact_thickness": "2 layers", "contact_strains": [0.0118, 0.0118], "area_A2": 222.61, "weight": 0.74, "values": {"electron_barrier_eV": 0.294, "hole_barrier_eV": 1.692, "work_function_of_slab_underside_eV": 4.818, "vacuum_level_change_on_adding_sheet_eV": 0.516, "rigid_work_of_separation_J_per_m2": 0.293, "spacing_between_outer_planes_A": 3.324}, "largest_force_eV_per_A": 0.005, "structure_from_learned_potential": {"cell_A": [[-1.839, -15.927, 0.0], [12.873, -9.556, 0.0], [0.0, 0.0, 30.765]], "symbols": ["Zr", "S", "S", "Zr", "S", "S", "Zr", "S", "S", "Zr", "S", "S", "Zr", "S", "S", "Zr", "S", "S", "Zr", "S", "S", "Zr", "S", "S", "Zr", "S", "S", "Zr", "S", "S", "Zr", "S", "S", "Zr", "S", "S", "Zr", "S", "S", "Zr", "S", "S", "Zr", "S", "S", "Zr", "S", "S", "Zr", "S", "S", "Zr", "S", "S", "Zr", "S", "S", "Te", "Te", "Te", "Te", "Te", "Te", "Te", "Te", "Te", "Te", "Te", "Te", "Te", "Te", "Te", "Te", "Pt", "Pt", "Pt", "Pt", "Pt", "Pt", "Pt", "Pt", "Pt", "Pt", "Pt", "Pt", "Pt", "Pt", "Pt", "Pt", "Pt", "Pt", "Pt", "Pt", "Pt", "Pt", "Pt", "Pt", "Pt", "Pt", "Pt", "Pt", "Pt", "Pt", "Pt", "Pt", "Te", "Te", "Te", "Te", "Te", "Te", "Te", "Te", "Te", "Te", "Te", "Te", "Te", "Te", "Te", "Te", "Te", "Te", "Te", "Te", "Te", "Te", "Te", "Te", "Te", "Te", "Te", "Te", "Te", "Te", "Te", "Te", "Pt", "Pt", "Pt", "Pt", "Pt", "Pt", "Pt", "Pt", "Pt", "Pt", "Pt", "Pt", "Pt", "Pt", "Pt", "Pt", "Pt", "Pt", "Pt", "Pt", "Pt", "Pt", "Pt", "Pt", "Pt", "Pt", "Pt", "Pt", "Pt", "Pt", "Pt", "Pt", "Te", "Te", "Te", "Te", "Te", "Te", "Te", "Te", "Te", "Te", "Te", "Te", "Te", "Te", "Te", "Te"], "positions_A": [[8.568, -27.93, 22.336], [8.578, -25.803, 23.764], [10.401, -26.876, 20.871], [6.73, -24.739, 22.355], [6.729, -22.604, 23.761], [8.577, -23.692, 20.891], [4.891, -21.553, 22.319], [4.894, -19.436, 23.759], [6.734, -20.494, 20.859], [14.086, -31.114, 22.32], [14.08, -28.992, 23.759], [15.913, -30.042, 20.863], [12.246, -27.927, 22.328], [12.248, -25.799, 23.757], [14.088, -26.849, 20.887], [10.412, -24.746, 22.326], [10.41, -22.617, 23.754], [12.251, -23.68, 20.85], [8.57, -21.555, 22.328], [8.565, -19.432, 23.763], [10.398, -20.48, 20.872], [6.731, -18.374, 22.329], [6.741, -16.245, 23.756], [8.575, -17.309, 20.863], [4.895, -15.185, 22.344], [4.891, -13.054, 23.762], [6.726, -14.128, 20.862], [15.921, -27.929, 22.345], [15.923, -25.796, 23.765], [17.758, -26.873, 20.901], [14.086, -24.736, 22.331], [14.084, -22.611, 23.754], [15.944, -23.678, 20.88], [12.242, -21.559, 22.322], [12.243, -19.438, 23.762], [14.073, -20.495, 20.879], [10.404, -18.368, 22.343], [10.404, -16.235, 23.758], [12.255, -17.306, 20.907], [8.57, -15.185, 22.314], [8.565, -13.065, 23.754], [10.416, -14.116, 20.862], [6.725, -12.001, 22.329], [6.721, -9.874, 23.762], [8.559, -10.928, 20.9], [4.891, -8.814, 22.323], [4.892, -6.686, 23.749], [6.748, -7.743, 20.875], [15.926, -21.555, 22.324], [15.934, -19.434, 23.761], [17.764, -20.489, 20.859], [14.088, -18.376, 22.347], [14.094, -16.24, 23.761], [15.926, -17.326, 20.869], [12.251, -15.181, 22.335], [12.25, -13.058, 23.763], [14.092, -14.124, 20.864], [8.274, -19.121, 17.679], [5.058, -16.706, 17.624], [1.818, -14.337, 17.657], [-1.372, -11.951, 17.669], [8.728, -15.133, 17.682], [5.504, -12.741, 17.674], [2.317, -10.342, 17.661], [-0.934, -7.969, 17.613], [9.209, -11.155, 17.626], [5.96, -8.778, 17.659], [2.75, -6.351, 17.665], [-0.468, -3.973, 17.678], [9.632, -7.151, 17.644], [6.448, -4.78, 17.67], [3.215, -2.412, 17.649], [-0.0, 0.009, 17.668], [6.891, -20.954, 16.436], [3.683, -18.589, 16.457], [0.454, -16.207, 16.456], [10.105, -23.356, 16.463], [7.372, -16.996, 16.457], [4.117, -14.582, 16.448], [0.925, -12.199, 16.459], [10.56, -19.403, 16.448], [7.802, -13.018, 16.464], [4.599, -10.632, 16.434], [1.387, -8.222, 16.457], [11.02, -15.379, 16.459], [8.263, -9.027, 16.455], [5.055, -6.636, 16.473], [1.815, -4.25, 16.441], [11.515, -11.409, 16.444], [9.656, -17.256, 14.983], [6.427, -14.867, 14.989], [3.207, -12.472, 14.962], [-0.002, -10.082, 14.982], [10.107, -13.264, 14.985], [6.897, -10.889, 14.973], [3.678, -8.49, 14.983], [0.445, -6.106, 14.974], [10.568, -9.285, 14.98], [7.346, -6.9, 14.984], [4.132, -4.514, 14.99], [0.919, -2.122, 14.96], [9.188, -21.24, 14.967], [5.974, -18.836, 14.969], [2.753, -16.46, 14.98], [-0.464, -14.066, 14.998], [8.275, -19.109, 13.757], [5.05, -16.715, 13.755], [1.827, -14.338, 13.762], [-1.378, -11.946, 13.766], [8.73, -15.129, 13.772], [5.514, -12.745, 13.758], [2.294, -10.341, 13.757], [-0.925, -7.966, 13.754], [9.196, -11.144, 13.756], [5.974, -8.76, 13.762], [2.752, -6.368, 13.766], [-0.471, -3.981, 13.758], [9.642, -7.169, 13.756], [6.43, -4.775, 13.765], [3.222, -2.393, 13.757], [-0.004, 0.01, 13.764], [6.896, -20.97, 10.909], [3.678, -18.581, 10.909], [0.46, -16.192, 10.909], [10.115, -23.359, 10.909], [7.356, -16.988, 10.909], [4.138, -14.6, 10.909], [0.92, -12.21, 10.909], [10.575, -19.378, 10.909], [7.816, -13.007, 10.909], [4.598, -10.618, 10.909], [1.379, -8.229, 10.909], [11.034, -15.396, 10.909], [8.276, -9.025, 10.909], [5.057, -6.636, 10.909], [1.839, -4.247, 10.909], [11.494, -11.414, 10.909], [7.356, -6.902, 9.679], [4.138, -4.513, 9.679], [0.92, -2.124, 9.679], [10.575, -9.291, 9.679], [5.977, -18.847, 9.679], [2.759, -16.458, 9.679], [-0.46, -14.069, 9.679], [9.195, -21.236, 9.679], [6.437, -14.865, 9.679], [3.218, -12.476, 9.679], [0.0, -10.087, 9.679], [9.655, -17.254, 9.679], [6.896, -10.883, 9.679], [3.678, -8.494, 9.679], [0.46, -6.105, 9.679], [10.115, -13.272, 9.679], [8.276, -19.112, 8.2], [5.057, -16.723, 8.2], [1.839, -14.334, 8.2], [-1.379, -11.945, 8.2], [8.736, -15.13, 8.2], [5.517, -12.741, 8.2], [2.299, -10.352, 8.2], [-0.92, -7.963, 8.2], [9.195, -11.149, 8.2], [5.977, -8.76, 8.2], [2.759, -6.371, 8.2], [-0.46, -3.982, 8.2], [9.655, -7.167, 8.2], [6.437, -4.778, 8.2], [3.218, -2.389, 8.2], [0.0, 0.0, 8.2], [6.896, -20.97, 7.0], [3.678, -18.581, 7.0], [0.46, -16.192, 7.0], [10.115, -23.359, 7.0], [7.356, -16.988, 7.0], [4.138, -14.6, 7.0], [0.92, -12.21, 7.0], [10.575, -19.378, 7.0], [7.816, -13.007, 7.0], [4.598, -10.618, 7.0], [1.379, -8.229, 7.0], [11.034, -15.396, 7.0], [8.276, -9.025, 7.0], [5.057, -6.636, 7.0], [1.839, -4.247, 7.0], [11.494, -11.414, 7.0]]}, "structure_after_dft": {"cell_A": [[-1.839, -15.927, 0.0], [12.873, -9.556, 0.0], [0.0, 0.0, 30.765]], "symbols": ["Zr", "S", "S", "Zr", "S", "S", "Zr", "S", "S", "Zr", "S", "S", "Zr", "S", "S", "Zr", "S", "S", "Zr", "S", "S", "Zr", "S", "S", "Zr", "S", "S", "Zr", "S", "S", "Zr", "S", "S", "Zr", "S", "S", "Zr", "S", "S", "Zr", "S", "S", "Zr", "S", "S", "Zr", "S", "S", "Zr", "S", "S", "Zr", "S", "S", "Zr", "S", "S", "Te", "Te", "Te", "Te", "Te", "Te", "Te", "Te", "Te", "Te", "Te", "Te", "Te", "Te", "Te", "Te", "Pt", "Pt", "Pt", "Pt", "Pt", "Pt", "Pt", "Pt", "Pt", "Pt", "Pt", "Pt", "Pt", "Pt", "Pt", "Pt", "Pt", "Pt", "Pt", "Pt", "Pt", "Pt", "Pt", "Pt", "Pt", "Pt", "Pt", "Pt", "Pt", "Pt", "Pt", "Pt", "Te", "Te", "Te", "Te", "Te", "Te", "Te", "Te", "Te", "Te", "Te", "Te", "Te", "Te", "Te", "Te", "Te", "Te", "Te", "Te", "Te", "Te", "Te", "Te", "Te", "Te", "Te", "Te", "Te", "Te", "Te", "Te", "Pt", "Pt", "Pt", "Pt", "Pt", "Pt", "Pt", "Pt", "Pt", "Pt", "Pt", "Pt", "Pt", "Pt", "Pt", "Pt", "Pt", "Pt", "Pt", "Pt", "Pt", "Pt", "Pt", "Pt", "Pt", "Pt", "Pt", "Pt", "Pt", "Pt", "Pt", "Pt", "Te", "Te", "Te", "Te", "Te", "Te", "Te", "Te", "Te", "Te", "Te", "Te", "Te", "Te", "Te", "Te"], "positions_A": [[8.57, -27.927, 22.337], [8.579, -25.805, 23.772], [10.408, -26.874, 20.878], [6.732, -24.739, 22.346], [6.73, -22.608, 23.772], [8.571, -23.684, 20.892], [4.894, -21.553, 22.323], [4.895, -19.44, 23.77], [6.736, -20.492, 20.87], [14.087, -31.112, 22.322], [14.083, -28.994, 23.77], [15.92, -30.041, 20.873], [12.248, -27.926, 22.332], [12.247, -25.8, 23.766], [14.089, -26.86, 20.89], [10.411, -24.743, 22.326], [10.415, -22.618, 23.762], [12.251, -23.68, 20.863], [8.57, -21.554, 22.334], [8.567, -19.432, 23.775], [10.399, -20.486, 20.878], [6.732, -18.372, 22.333], [6.744, -16.244, 23.762], [8.574, -17.316, 20.869], [4.895, -15.185, 22.341], [4.895, -13.057, 23.774], [6.722, -14.123, 20.868], [15.925, -27.926, 22.343], [15.924, -25.797, 23.774], [17.763, -26.869, 20.901], [14.089, -24.738, 22.33], [14.084, -22.616, 23.764], [15.938, -23.675, 20.886], [12.246, -21.555, 22.322], [12.245, -19.44, 23.77], [14.085, -20.492, 20.884], [10.408, -18.368, 22.34], [10.401, -16.237, 23.762], [12.253, -17.308, 20.904], [8.572, -15.184, 22.308], [8.568, -13.071, 23.76], [10.419, -14.114, 20.867], [6.729, -11.998, 22.33], [6.722, -9.876, 23.772], [8.565, -10.931, 20.9], [4.893, -8.815, 22.328], [4.892, -6.688, 23.757], [6.743, -7.749, 20.882], [15.928, -21.555, 22.333], [15.932, -19.434, 23.773], [17.763, -20.493, 20.871], [14.088, -18.372, 22.342], [14.095, -16.24, 23.769], [15.925, -17.321, 20.877], [12.251, -15.182, 22.334], [12.251, -13.062, 23.774], [14.087, -14.121, 20.871], [8.276, -19.12, 17.575], [5.058, -16.709, 17.526], [1.821, -14.334, 17.556], [-1.374, -11.952, 17.567], [8.73, -15.131, 17.58], [5.506, -12.741, 17.572], [2.315, -10.343, 17.556], [-0.93, -7.969, 17.516], [9.207, -11.152, 17.528], [5.965, -8.774, 17.558], [2.751, -6.356, 17.565], [-0.466, -3.973, 17.574], [9.636, -7.153, 17.542], [6.445, -4.777, 17.568], [3.216, -2.409, 17.546], [0.003, 0.007, 17.566], [6.891, -20.956, 16.342], [3.681, -18.585, 16.359], [0.458, -16.202, 16.36], [10.107, -23.358, 16.366], [7.369, -16.993, 16.363], [4.122, -14.586, 16.354], [0.922, -12.2, 16.362], [10.564, -19.396, 16.354], [7.805, -13.014, 16.369], [4.601, -10.628, 16.34], [1.386, -8.223, 16.36], [11.024, -15.381, 16.364], [8.267, -9.025, 16.358], [5.056, -6.635, 16.375], [1.821, -4.251, 16.347], [11.51, -11.408, 16.349], [9.661, -17.255, 14.914], [6.431, -14.87, 14.918], [3.21, -12.474, 14.897], [-0.002, -10.082, 14.91], [10.108, -13.264, 14.915], [6.9, -10.888, 14.904], [3.681, -8.491, 14.913], [0.448, -6.109, 14.906], [10.57, -9.288, 14.909], [7.35, -6.9, 14.912], [4.134, -4.514, 14.918], [0.922, -2.123, 14.896], [9.19, -21.242, 14.901], [5.975, -18.837, 14.902], [2.757, -16.46, 14.908], [-0.461, -14.067, 14.924], [8.276, -19.109, 13.684], [5.054, -16.717, 13.67], [1.831, -14.338, 13.68], [-1.377, -11.946, 13.685], [8.732, -15.13, 13.692], [5.517, -12.745, 13.683], [2.296, -10.346, 13.678], [-0.924, -7.965, 13.668], [9.197, -11.147, 13.671], [5.976, -8.76, 13.681], [2.755, -6.369, 13.684], [-0.467, -3.982, 13.683], [9.647, -7.168, 13.675], [6.432, -4.777, 13.685], [3.222, -2.392, 13.675], [-0.002, 0.008, 13.683], [6.896, -20.97, 10.975], [3.678, -18.581, 10.975], [0.46, -16.192, 10.975], [10.115, -23.359, 10.975], [7.356, -16.988, 10.975], [4.138, -14.6, 10.975], [0.92, -12.21, 10.975], [10.575, -19.378, 10.975], [7.816, -13.007, 10.975], [4.598, -10.618, 10.975], [1.379, -8.229, 10.975], [11.034, -15.396, 10.975], [8.276, -9.025, 10.975], [5.057, -6.636, 10.975], [1.839, -4.247, 10.975], [11.494, -11.414, 10.975], [7.356, -6.902, 9.747], [4.138, -4.513, 9.747], [0.92, -2.124, 9.747], [10.575, -9.291, 9.747], [5.977, -18.847, 9.747], [2.759, -16.458, 9.747], [-0.46, -14.069, 9.747], [9.195, -21.236, 9.747], [6.437, -14.865, 9.747], [3.218, -12.476, 9.747], [0.0, -10.087, 9.747], [9.655, -17.254, 9.747], [6.896, -10.883, 9.747], [3.678, -8.494, 9.747], [0.46, -6.105, 9.747], [10.115, -13.272, 9.747], [8.276, -19.112, 8.304], [5.057, -16.723, 8.304], [1.839, -14.334, 8.304], [-1.379, -11.945, 8.304], [8.736, -15.13, 8.304], [5.517, -12.741, 8.304], [2.299, -10.352, 8.304], [-0.92, -7.963, 8.304], [9.195, -11.149, 8.304], [5.977, -8.76, 8.304], [2.759, -6.371, 8.304], [-0.46, -3.982, 8.304], [9.655, -7.167, 8.304], [6.437, -4.778, 8.304], [3.218, -2.389, 8.304], [0.0, 0.0, 8.304], [6.896, -20.97, 7.095], [3.678, -18.581, 7.095], [0.46, -16.192, 7.095], [10.115, -23.359, 7.095], [7.356, -16.988, 7.095], [4.138, -14.6, 7.095], [0.92, -12.21, 7.095], [10.575, -19.378, 7.095], [7.816, -13.007, 7.095], [4.598, -10.618, 7.095], [1.379, -8.229, 7.095], [11.034, -15.396, 7.095], [8.276, -9.025, 7.095], [5.057, -6.636, 7.095], [1.839, -4.247, 7.095], [11.494, -11.414, 7.095]]}}], "notes_on_the_results": {"notes": ["in the slab's own method the sheet's conduction edge lies at +0.10 eV from the Fermi level, so with 0.1 eV of smearing electrons enter that band and hold the Fermi level there; the electron barrier uses HSE06's edge with its spin–orbit shift, which lies at +0.19 eV from that one"]}, "run_times": ["starting structure from the learned potential PET-MAD, 2 runs (135 to 185 atoms): 25 to 41 s each on 16 vCPUs (AMD EPYC, Intel Xeon).", "r²SCAN+rVV10 relaxation in our DFT code, 2 runs (135 to 185 atoms): 688 to 3,480 s each on 60 vCPUs (AMD EPYC).", "r²SCAN+rVV10 single point in our DFT code, 2 runs (135 to 185 atoms): 303 to 558 s each on 60 vCPUs (AMD EPYC).", "r²SCAN+rVV10 single points on the whole and its two parts in our DFT code, 2 runs (135 to 185 atoms): 271 to 711 s each on 60 vCPUs (AMD EPYC)."]}